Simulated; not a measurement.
{"formula": "Bi(SO4)F", "space_group": "Pnma", "property": "spin–orbit splittings at the band edges", "method": {"name": "r²SCAN with spin–orbit coupling", "program": "dft", "known_error": "In our tests on 11 semiconductors with no atom heavier than tellurium, r²SCAN's split-off energies were typically 5% under the measured ones (in Carrier and Wei, arXiv:cond-mat/0403409), while its gaps are usually too narrow, and its spin splittings have had only one test against measurement (Sakano et al., arXiv:1205.3005)."}, "notes": ["The bands, and so the gap, were made self-consistent with spin–orbit coupling, with no atom moved.", "The crystal has an inversion, which with time reversal keeps every level twofold, so no band's spins are split.", "Coordinates of k are in the reciprocal axes of the conventional cell.", "The remaining notes are on the crystal's structure and ground state.", "With spin–orbit coupling a gap in r²SCAN is usually too narrow, so it needn't be nearer the real one than the gap without."], "caution": "The crystal's structure or ground state is in some doubt; see the notes after the results.", "structure": {"cell": {"a": 8.633, "b": 7.091, "c": 6.587}, "sites": [["Bi", "4c", 0.0591, 0.25, 0.1649], ["S", "4c", 0.4103, 0.25, 0.8173], ["O", "4c", 0.0216, 0.25, 0.5133], ["O", "4c", 0.25, 0.25, 0.8844], ["O", "8d", 0.058, 0.5841, 0.1832], ["F", "4c", 0.2913, 0.25, 0.3046]], "relaxed_in": "r²SCAN", "starting_structure": "a guess, made by putting other elements into another crystal's structure, and relaxing or resizing it with learned potentials"}, "values": {"r²SCAN_gap_without_the_coupling_eV": 4.87, "r²SCAN_gap_with_the_coupling_eV": 3.53, "valence_top_at": "near k = (0, 0.48, 0)", "conduction_bottom_at": "near k = (0, 0.5, 0.21)", "valence_spin_splitting_meV": 0, "valence_spin_splitting_coefficient_α_eV_Å": 0, "conduction_spin_splitting_meV": 0, "conduction_spin_splitting_coefficient_α_eV_Å": 0}, "ground_state": {"method": "r²SCAN", "program": "dft", "energy_above_hull_meV_per_atom": 4, "magnetic_order": "none"}, "notes_on_the_results": {"notes": ["Without the coupling, neither edge is a threefold level that lies clear of the other bands, so no split-off energy is given.", "The remaining notes are on the crystal's structure and ground state.", "Learned potentials relaxed some other structures of this formula and put them higher, and DFT didn't calculate them, so one may still be lower.", "Without spin–orbit coupling, a wide gap in r²SCAN of an oxide of Bi is typically within about 10% of the measured edge of absorption."]}, "run_times": {"this_property": ["r²SCAN+SOC single point with band energies (28 atoms, 24 k-points, with a search for the band edges over many further k-points): 23 s on 16 vCPUs (AMD EPYC)."]}}